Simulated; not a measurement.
{"formula": "Bi4Ta2O11", "space_group": "P-1", "property": "point defect", "of": {"defect": "Ta on Bi's site", "site": ["Bi", "2i", 0.2491, 0.8732, 0.023]}, "method": {"name": "r²SCAN supercell at one k-point, searched from several starting structures in PBEsol, relaxed in VASP, given its energies by single points in our DFT code, corrected for its size, and set against HSE06's band edges", "program": "VASP 6.6.1 for the supercells' structures, with our DFT code for their energies, our DFT code for the band edges and the permittivity, and pydefect 0.10.1 for the correction", "known_error": "This sort of defect wasn't checked systematically, but donors' levels deeper than 0.1 eV were 0.4 eV from measured ones on average, and anion vacancies' 0.6 eV; formation energies were 0.5 eV off for Schottky and Frenkel pairs, nearly all in halides, and a like calculation of neutral oxygen vacancies was 0.8 eV off. All those tests but the oxygen vacancies' had VASP's energies for the supercells, and not our DFT code's. The cells weren't relaxed again in our DFT code, which would usually change the energies only slightly. A capture's relaxation and emission peak are more sensitive to that."}, "notes": ["The remaining notes are on the crystal's structure and ground state.", "With spin–orbit coupling a gap in r²SCAN is usually too narrow, so it needn't be nearer the real one than the gap without."], "caution": "Some of these results are doubtful; see the notes after them.", "values": {"host_band_gap_eV": 4.06, "stable_charges": [2, 1, 0], "further_charges_may_be_stable": true, "transition_levels": [{"charges": "+2/+1", "above_valence_band_eV": 3.06, "below_conduction_band_eV": 0.99, "kind": "electron localised at the defect"}, {"charges": "+1/0", "above_valence_band_eV": null, "below_conduction_band_eV": null}], "formation_energy_with_fermi_level_at_valence_band_top_eV": {"+2": -3.42, "+1": -0.36, "0": 2.9}, "formation_energy_with_fermi_level_in_mid_gap_eV": 0.64, "growth_for_these_energies": {"favours_the_defect": "most", "chemical_potentials_from_elements_at_0_K_eV": {"Ta": -5.82, "Bi": 0.0}, "in_equilibrium_with": ["elemental Bi", "solid BiTaO₄ from the Materials Project"]}, "opposite_growth": {"chemical_potentials_from_elements_at_0_K_eV": {"Ta": -8.61, "Bi": -1.59}, "in_equilibrium_with": ["O₂ gas at 1000 K and 1 bar", "solid Bi₃TaO₇ (structure by analogy)"], "adds_to_formation_energy_eV": 1.2}, "unpaired_electrons": {"+2": 0, "+1": 1, "0": 0}, "capture_of_a_carrier": {"charge_before": 1, "captures": "hole", "zero_phonon_line_eV": 3.06, "relaxation_energy_eV": 0.93, "mean_phonon_energy_meV": 48, "huang_rhys_factor": 19.3, "classical_barrier_to_nonradiative_capture_eV": 1.23, "emission_peak_if_radiative_eV": 2.14, "emission_width_at_300_K_eV": 0.58}}, "structure": {"cell": {"a": 6.613, "b": 7.668, "c": 9.942, "alpha": 79.01, "beta": 89.57, "gamma": 89.87}, "sites": [["Bi", "2i", 0.0679, 0.0488, 0.3169], ["Bi", "2i", 0.1096, 0.5459, 0.3317], ["Bi", "2i", 0.2491, 0.8732, 0.023], ["Bi", "2i", 0.2644, 0.3749, 0.0196], ["Ta", "2i", 0.4105, 0.2024, 0.6906], ["Ta", "2i", 0.4155, 0.703, 0.6865], ["O", "2i", 0.0408, 0.0875, 0.1049], ["O", "2i", 0.0947, 0.6131, 0.118], ["O", "2i", 0.1316, 0.2576, 0.651], ["O", "2i", 0.1315, 0.6565, 0.673], ["O", "2i", 0.2832, 0.2691, 0.2623], ["O", "2i", 0.2862, 0.8542, 0.2629], ["O", "2i", 0.3428, 0.9464, 0.713], ["O", "2i", 0.3884, 0.1754, 0.8947], ["O", "2i", 0.4123, 0.6335, 0.9014], ["O", "2i", 0.4821, 0.4537, 0.685], ["O", "2i", 0.4941, 0.7823, 0.4998]], "relaxed_in": "r²SCAN", "starting_structure": "a calculated one from the Materials Project"}, "ground_state": {"method": "r²SCAN", "program": "our DFT code", "energy_above_hull_meV_per_atom": 0, "magnetic_order": "none"}, "notes_on_the_results": {"notes": ["Charges from +2 to 0 were calculated, in a supercell of 68 atoms whose images lie 10.1 Å apart. There, at one mean-value k-point, away from Γ, VASP relaxed eleven defect structures with PBEsol, and then, with r²SCAN, the best at each charge that the defect held. A relaxation stops, often at its first step in the second functional, once it is predicted to gain under 4 meV more in the first or 8 meV in the second, and that gain is counted. One that runs out of steps may have up to 50 meV left. The size correction (after Kumagai and Oba) uses a static permittivity of 33 to 89 by axis. Of three sites it is on the one that is lowest at a charge of +2, by 0.21 and 1.72 eV in PBEsol. Its other charges were started only there, and on another site its levels may differ. Of the four sites that Bi has, only three were calculated.", "Aligned by the mean electrostatic potential, HSE06's valence-band top lies 0.52 eV below r²SCAN's, and its conduction-band bottom 0.25 eV above r²SCAN's, whose gap is 3.29 eV with the supercell's settings. These values leave out spin–orbit coupling, which narrows the ground state's gap by 0.38 eV. Unless it is said below, a deep level stays put while those edges move, so its depth changes by that edge's shift.", "The formation energies and levels are from single points in our DFT code with r²SCAN, at the same k-point, on the structures that VASP relaxed: the perfect cell's and the defect's at charges of +2, +1 and 0, and also as the trapped electron distorts it. The elements' energies are our DFT code's too, as the chemical potentials are. The structures, the spins, the orbitals that decide which states count and the relaxation that follows a capture are VASP's. So are r²SCAN's own gap and band edges above, and the energy by which the perfect crystal traps a carrier, which therefore compares only roughly with the energies here.", "At the level (+2/+1) the electron is localised on a single Bi (one with 6 O neighbours). Its energy is taken from the orbital that it fills, in the distorted cell with that orbital empty, since r²SCAN would spread it out, and moves with the conduction-band bottom from r²SCAN to HSE06. The level (+1/0) isn't settled, since if the localised electron comes out too deep, it comes out too near the conduction band. The crossing (+2/0) doesn't depend on that, and lies 3.16 eV above the valence-band top.", "At a charge of +2, it has 7 O at 2.02 to 2.20 Å, where Bi had 7 O at 2.28 to 2.61 Å. At a charge of 0, it has 7 O at 1.88 to 2.30 Å, where Bi had 7 O at 2.28 to 2.61 Å, and 2 O atoms have moved 0.6 to 0.7 Å towards the defect's site. At a charge of +1 the defect has the localised electron. 54% of its orbital is on one Bi, with 9% on one O and 6% on one Ta nearby. The Bi's 6 bonds to O, of 2.12 to 2.66 Å, lengthen by between 0.01 and 0.30 Å.", "At a charge of +1 the defect can capture a hole from the valence-band top, which frees 3.06 eV. The atoms then move, by 3.7 amu^½ Å in mass-weighted distance, and give 0.93 eV to phonons, so the emission peaks at 2.14 eV. Of that relaxation, 0.25 eV is the correction for the cell's size, mostly for the ions' polarisation beyond it. The motion and its forces are only those within the cell. By the forces that set off that motion, the phonons' mean energy is 48 meV, and so the Huang–Rhys factor is 19. That makes the band 0.50 eV wide at half its height in the cold, and 0.58 eV at 300 K. The two states' parabolas cross 1.2 eV up, which is the classical barrier to capture without light. Any error in HSE06's gap passes into these energies. Stiff modes rule the phonons' mean energy, so the Huang–Rhys factor is a lower bound. The hole is taken from its band's edge, though by this method it first traps itself in this crystal, by 0.60 eV, which would lower the zero-phonon line by as much. In our tests in GaN, this method's emission peaks were 0.15 to 0.9 eV too low.", "Where Ta has a partly filled d or f shell, its levels are less sure, since r²SCAN misplaces such a shell. No run was made at a negative charge, since the search stops where PBEsol shows no level of the defect's own for more electrons, so such a state isn't ruled out.", "By this method an electron also traps itself in the perfect crystal, by 0.51 eV, so no more than the rest of its depth binds it to the defect.", "These numbers aren't settled, and are only for information. Counted from the valence-band top, the runs put the level (+1/0) at 3.26 eV.", "O₂ is taken as no richer than at 1000 K and 1 bar, and all else is at 0 K. With the Fermi level less than 1.71 eV above the valence-band top its energy is below zero, so it would form until it had pushed the Fermi level back.", "The charge +1 is stable by only 0.10 eV, which is within this method's error, so it may not be stable at all. Places off the site weren't searched at a charge of +2, and so small an ion may lie lower at one. Only the nearest neighbours are listed, so longer bonds may be left out. In such a compound of Bi and Ta, HSE06's gap may be too wide as well as too narrow, and the levels' depths err with it. The edges' error also passes into the formation energies of charged states, and of those with a shallow or localised carrier.", "The remaining notes are on the crystal's structure and ground state.", "The ground state's band edges weren't searched for again with spin–orbit coupling, so its gap with that may be too wide.", "Without spin–orbit coupling, a wide gap in r²SCAN of an oxide of Bi is typically within about 10% of the measured edge of absorption."]}, "run_times": {"this_property": ["Our DFT code, r²SCAN single point (34 atoms, 18 k-points): 9 s on 16 vCPUs (AMD EPYC).", "Our DFT code, r²SCAN single point, 5 runs (68 atoms, 1 k-point): from 26 s (charged cell) to 1.9 min (spin-polarised, charged cell) on 4 vCPUs (Intel Xeon), summing to 4.6 min.", "Our DFT code, HSE06 single point with band energies (34 atoms, 18 k-points, bands at 2 k-points): 4.4 min on 16 vCPUs (AMD EPYC).", "Our DFT code, r²SCAN single point with band energies (34 atoms, 48 k-points, bands at 4 k-points): 16 s on 16 vCPUs (AMD EPYC).", "Our DFT code, r²SCAN single point with band energies (34 atoms, 48 k-points, bands at 12 k-points): 2.0 min on 4 vCPUs (Intel Xeon).", "Our DFT code, r²SCAN DFPT Γ-point phonons, permittivity and Born charges with their ground state (34 atoms, 18 k-points, further k-points of its own for the field's response): 2.5 min on 16 vCPUs (AMD EPYC).", "pydefect, finite-size charge corrections, 16 runs: 1 to 3 s each on 4 vCPUs, summing to 35 s.", "Its runs, timed or not, include those on the perfect crystal, and any on an element, but not those behind its hull of competing phases."]}}